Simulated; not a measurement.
{"formula": "CaAu2F12", "space_group": "P-4m2", "property": "quasiparticle band gap", "method": {"name": "G₀W₀ from r²SCAN, without phonons or spin–orbit coupling, but for the values that name the coupling", "program": "dft", "known_error": "In our tests on 16 semiconductors with heavy atoms, none an oxide, G₀W₀ from r²SCAN missed the measured band gap by 0.2 eV on average without spin–orbit coupling, and by 0.13 with it."}, "notes": ["For the gap with spin–orbit coupling, each band edge is moved as the coupling moves it in r²SCAN.", "Excitons absorb light below this gap: in our calculations on halides by 0.1 eV in a network with a narrow gap, as in PbI₂, and by 0.5 to 2.3 eV where the gap is wide or the complexes are separate, as in NaCl, LiF and Cs₂TiBr₆.", "The DFT code gives the quasiparticle levels, and our own scripts extrapolate them in plane waves and k-points and interpolate them onto a denser mesh of k-points.", "The remaining notes are on the crystal's structure and ground state.", "A real form can lie above another if it is made at high pressure or temperature. DFT can also misrank two forms, as r²SCAN puts rutile above anatase, and hcp Co above bcc."], "caution": "Some of these results are doubtful; see the notes after them.", "structure": {"cell": {"a": 6.015, "c": 6.465}, "sites": [["Ca", "1a", 0, 0, 0], ["Au", "2g", 0, 0.5, 0.2391], ["F", "2g", 0, 0.5, 0.5316], ["F", "2g", 0, 0.5, 0.9435], ["F", "8l", 0.2066, 0.2579, 0.2282]], "relaxed_in": "r²SCAN+rVV10", "starting_structure": "a calculated one from the Materials Project"}, "values": {"band_gap_eV": 5.59, "gap_type": "direct, or nearly so", "valence_top_at": "M", "conduction_bottom_at": "M", "least_direct_gap_eV": 5.59, "numerical_error_eV": 0.07, "quasiparticle_weight_at_valence_top": 0.74, "quasiparticle_weight_at_conduction_bottom": 0.78, "gap_between_the_same_states_in_r²SCAN_eV": 2.18, "gap_between_the_same_states_with_bare_exchange_eV": 13.6, "band_gap_with_spin_orbit_eV": 5.5, "gap_type_with_spin_orbit": "indirect", "valence_top_with_spin_orbit_at": "Γ", "least_direct_gap_with_spin_orbit_eV": 5.59}, "ground_state": {"method": "r²SCAN+rVV10", "program": "dft", "energy_above_hull_meV_per_atom": 34, "band_gap_eV": 2.18, "band_gap_with_spin_orbit_eV": 2.08, "magnetic_order": "none"}, "notes_on_the_results": {"notes": ["G₀W₀ starts from r²SCAN without rVV10, whose gap on this structure is 2.18 eV.", "Other k-points, in another valley or along a flat band, lie so near an edge in energy that whether the gap is direct is too close to tell. Taken at face value, the valence band is 0.02 eV lower at Γ than at M.", "On 32 k-points, with the screening and the empty bands cut off at 100 eV, G₀W₀'s gap is an unconverged 5.47 eV. Extrapolating the mesh, from 16 and 32 points, changes that by −0.01 eV. Extrapolating the basis, by runs with harder PAW files and cutoffs of up to 260 eV on a coarser mesh, and by a remainder that is fitted to higher cutoffs in small cells, changes it by +0.13 eV. The numerical error is about ±0.07 eV, mostly from the basis.", "G₀W₀ more than doubles r²SCAN's gap, so it depends more than usual on that start. In our tests on 14 such crystals, a start from HSE06 gave 0.1 to 1.3 eV more, with a median of 0.45.", "The remaining notes are on the crystal's structure and ground state.", "The crystal lies 34 meV per atom above another structure of this formula, one built by analogy in space group C2."]}, "run_times": {"this_property": ["G₀W₀@r²SCAN quasiparticle energies with their ground state, 4 runs (15 atoms): from 10 s (2 k-points, 597 bands, 100 eV screening cutoff) to 52 s (16 k-points, 597 bands, 100 eV screening cutoff) on 4 vCPUs (AMD EPYC), summing to 1.9 min.", "G₀W₀@r²SCAN quasiparticle energies with their ground state, 2 runs (15 atoms): 30 s (32 k-points, 597 bands, 100 eV screening cutoff) and 31 s (2 k-points, 2,292 bands, 260 eV screening cutoff) on 16 vCPUs (AMD EPYC).", "r²SCAN+rVV10 single point with band energies (15 atoms, 36 k-points, bands at 5 k-points): 12 s on 4 vCPUs (AMD EPYC).", "r²SCAN single point, 2 runs (15 atoms): 10 s (36 k-points) and 17 s (144 k-points) on 4 vCPUs (AMD EPYC).", "r²SCAN single point with band energies, 2 runs (15 atoms, 36 k-points): 17 s (bands at 27 k-points) and 22 s (bands at 54 k-points) on 4 vCPUs (AMD EPYC).", "r²SCAN+SOC single point with band energies (15 atoms, 36 k-points, with a search for the band edges over many further k-points): 8 s on 16 vCPUs (AMD EPYC).", "Together these used 31 vCPU-minutes."]}}